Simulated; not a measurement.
{"formula": "BaMgAsF", "space_group": "P4/nmm", "property": "point defect", "of": {"defect": "La on Ba's site"}, "method": {"name": "r²SCAN supercell at one k-point, searched from several starting structures in PBEsol, corrected for its size, and set against HSE06's band edges", "program": "VASP 6.6.1, with our DFT code for the band edges and the permittivity, and pydefect 0.10.1 for the correction"}, "notes": ["Charges from +1 to −1 were calculated, in a supercell of 48 atoms whose images lie 9.8 Å apart. There, at one mean-value k-point, away from Γ, VASP relaxed nine defect structures with PBEsol, and then, with r²SCAN, the best at each charge that the defect held. A relaxation stops, often at its first step in the second functional, once it is predicted to gain under 4 meV more in the first or 8 meV in the second, and that gain is counted. One that runs out of steps may have up to 50 meV left. The size correction (after Kumagai and Oba) uses a static permittivity of 13.1 to 13.7 by axis.", "Only the nearest neighbours are listed, so longer bonds may be left out.", "The remaining notes are on the crystal's structure and ground state.", "The gap in r²SCAN is typically 20 to 30% too narrow, by our tests."], "caution": "Some of these results are doubtful; see the notes after them.", "values": {"host_band_gap_eV": 2.2, "stable_charges": [1, 0], "further_charges_may_be_stable": true, "transition_levels": [{"charges": "+1/0", "above_valence_band_eV": null, "below_conduction_band_eV": null}], "formation_energy_with_fermi_level_at_valence_band_top_eV": {"+1": -1.22, "0": null}, "formation_energy_with_fermi_level_in_mid_gap_eV": -0.12, "growth_for_these_energies": {"favours_the_defect": "most", "chemical_potentials_from_elements_at_0_K_eV": {"La": -1.18, "Ba": -1.04}, "in_equilibrium_with": ["elemental Mg", "solid LaAs from the Materials Project", "solid MgF₂ from the Materials Project"]}, "unpaired_electrons": {"+1": 0, "0": 1}}, "structure": {"origin_choice": 2, "cell": {"a": 4.397, "c": 9.608}, "sites": [["Ba", "2c", 0.25, 0.25, 0.346], ["Mg", "2a", 0.75, 0.25, 0], ["As", "2c", 0.25, 0.25, 0.8401], ["F", "2b", 0.75, 0.25, 0.5]], "relaxed_in": "r²SCAN", "starting_structure": "a calculated one, made by putting other elements into a structure from the Materials Project or the Crystallography Open Database and relaxing it with the learned potential PET-OMat"}, "ground_state": {"method": "r²SCAN", "program": "our DFT code", "energy_above_hull_meV_per_atom": 0, "magnetic_order": "none"}, "notes_on_the_results": {"notes": ["Aligned by the mean electrostatic potential, HSE06's valence-band top lies 0.24 eV below r²SCAN's, and its conduction-band bottom 0.02 eV above r²SCAN's, whose gap is 1.93 eV with the supercell's settings. Unless it is said below, a deep level stays put while those edges move, so its depth changes by that edge's shift.", "It isn't known whether the defect can turn negative.", "At a charge of +1, it has 4 F at 2.40 Å and 4 As at 3.52 Å, where Ba had 4 F at 2.65 Å and 4 As at 3.59 Å. At a charge of 0 the defect has the localised electron. 99% of its orbital is on one La. The La's 4 bonds to F, of 2.40 Å, lengthen by 0.11 Å, and its 4 bonds to As, of 3.52 Å, lengthen by 0.11 Å.", "The following capture's numbers are only for information, and aren't settled, since the energy of one of its two charges isn't. At a charge of 0 the defect can capture a hole from the valence-band top, which frees 1.79 eV. The atoms then move, by 2.5 amu^½ Å in mass-weighted distance, and give 0.58 eV to phonons, so the emission peaks at 1.21 eV. Of that relaxation, 0.21 eV is the correction for the cell's size, mostly for the ions' polarisation beyond it. The motion and its forces are only those within the cell. By the forces that set off that motion, the phonons' mean energy is 32 meV, and so the Huang–Rhys factor is 18. That makes the band 0.32 eV wide at half its height in the cold, and 0.43 eV at 300 K. The two states' parabolas cross 0.63 eV up, which is the classical barrier to capture without light. Any error in HSE06's gap passes into these energies.", "Where La has a partly filled d or f shell, its levels are less sure, since r²SCAN misplaces such a shell. At a charge of −1 the extra electrons spread widely from each of the search's usual starting structures that settled in PBEsol, whose conduction band lies too low. So three distorted starting structures were relaxed again at a k-point where that band lies 0.38 eV higher. None gave a settled structure with those electrons localised in the gap. A DX centre isn't ruled out.", "At a charge of 0 the electron settles on La, whose empty 4f levels r²SCAN puts too low, so that charge's energy and levels aren't settled.", "These numbers aren't settled, and are only for information. With the Fermi level at the valence-band top, the formation energy came out at 0.57 eV at a charge of 0. A localised carrier's energy is from an orbital of the distorted cell without it, and moves with its band edge from r²SCAN to HSE06. Counted from the valence-band top, the runs put the level (+1/0) at 1.79 eV.", "F₂ is taken as no richer than at 1000 K and 1 bar, and all else is at 0 K. With the Fermi level less than 1.22 eV above the valence-band top its energy is below zero, so it would form until it had pushed the Fermi level back."], "on_the_method": {"known_error": "Twenty donors' levels were 0.15 eV from measured ones on average, but the seven deeper than 0.1 eV were 0.4 off and the worst 1.4; formation energies were 0.5 eV off for Schottky and Frenkel pairs, nearly all in halides, and a like calculation of neutral oxygen vacancies was 0.8 eV off."}}, "run_times": {"this_property": ["Our DFT code, r²SCAN single point (8 atoms, 64 k-points): 8 s on 4 vCPUs (AMD EPYC).", "Our DFT code, HSE06 single point (8 atoms, 64 k-points): 23 s on 16 vCPUs (AMD EPYC).", "Our DFT code, r²SCAN single point with band energies (8 atoms, 147 k-points, bands at 4 k-points): 8 s on 4 vCPUs (AMD EPYC).", "Our DFT code, r²SCAN DFPT Γ-point phonons, permittivity and Born charges with their ground state (8 atoms, 72 k-points, further k-points of its own for the field's response): 32 s on 16 vCPUs (AMD EPYC).", "pydefect, finite-size charge corrections, 18 runs: 2 to 4 s each on 4 vCPUs, summing to 56 s.", "Its runs, timed or not, include those on the perfect crystal, and any on an element, but not those behind its hull of competing phases."]}}